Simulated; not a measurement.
{"material": "amorphous Si₉₀B₁₀ oxynitride with 20% N", "nominal_atomic_percent": {"B": 3.61, "N": 12.79, "O": 51.15, "Si": 32.46}, "how_its_cells_were_made": "The learned potential PET-MAD-S 1.6 cooled 6 melts of about 99 atoms (starting temperature 4200 to 4500 K) at 120 K/ps, with its pressure corrected to DFT's, to 45% of their starting temperature, and then to 300 K in a few ps. VASP, in r²SCAN+rVV10 without spin, then relaxed each glass's atoms and volume at 0 K. Springs kept the hot anions from pairing. So fast a quench leaves more disorder than a real glass has, and the composition may really crystallise or unmix.", "cell": "Number 5 of 6. One cell's values scatter about the glass's.", "atoms_in_the_cell": {"B": 4, "N": 14, "O": 53, "Si": 34}, "structure": {"method": "A learned potential's quench, last relaxed in r²SCAN+rVV10 by our DFT code.", "cubic_cell_side_angstrom": 11.57, "positions_angstrom": {"B": [[7.77, 3.06, 6.62], [1.11, 4.74, 3.48], [2.58, 10.03, 1.62], [1.42, 2.48, 8.13]], "N": [[6.08, 1.69, 0.28], [0.37, 3.16, 7.3], [8.17, 5.47, 9.15], [2.34, 5.34, 3.57], [0.46, 5.92, 9.93], [7.58, 3.32, 10.81], [1.27, 3.67, 11.15], [5.17, 5.0, 3.81], [6.73, 3.79, 6.09], [1.43, 10.31, 7.37], [4.29, 3.03, 10.7], [9.01, 3.75, 7.09], [7.94, 11.27, 8.66], [7.73, 8.33, 8.55]], "O": [[6.12, 1.8, 8.92], [8.18, 6.49, 6.61], [10.56, 11.3, 9.75], [3.09, 5.39, 9.84], [6.86, 3.79, 1.93], [1.78, 10.7, 10.14], [10.86, 2.01, 5.22], [10.04, 11.35, 0.71], [10.42, 5.92, 7.8], [2.4, 3.24, 8.67], [4.11, 7.5, 2.29], [1.6, 2.14, 2.02], [1.95, 2.42, 5.29], [11.55, 8.19, 8.33], [0.96, 0.1, 4.65], [9.77, 7.32, 10.01], [1.68, 11.03, 1.86], [5.79, 11.42, 7.07], [10.16, 10.34, 7.42], [9.98, 1.4, 7.93], [3.21, 0.87, 3.52], [10.3, 3.57, 9.41], [8.57, 1.82, 1.52], [7.28, 7.36, 11.06], [0.32, 4.36, 4.62], [1.34, 1.17, 8.46], [4.91, 5.39, 1.09], [9.88, 11.09, 4.91], [8.79, 9.7, 10.66], [2.32, 9.12, 0.67], [5.46, 9.0, 4.01], [7.67, 1.68, 6.82], [11.44, 9.3, 11.22], [8.35, 9.08, 5.93], [0.48, 4.4, 2.23], [3.78, 10.04, 2.29], [3.43, 0.47, 6.0], [6.07, 7.87, 6.32], [6.11, 8.97, 1.39], [6.22, 9.65, 10.36], [4.14, 9.55, 6.29], [3.64, 11.25, 8.44], [11.08, 8.87, 5.82], [4.38, 3.05, 1.98], [3.82, 7.23, 5.03], [10.96, 2.35, 0.76], [10.65, 0.89, 2.91], [9.98, 4.76, 11.34], [1.99, 8.02, 10.02], [3.5, 0.91, 0.81], [2.44, 6.39, 0.47], [4.67, 7.6, 11.29], [4.05, 4.85, 5.95]], "Si": [[7.36, 2.65, 0.87], [5.34, 4.35, 2.26], [0.5, 3.09, 5.57], [11.0, 0.61, 4.43], [4.22, 11.02, 6.95], [0.73, 3.19, 1.2], [7.61, 9.8, 9.52], [5.47, 4.38, 5.36], [2.83, 3.79, 10.12], [7.56, 7.97, 6.87], [4.9, 8.89, 2.5], [9.76, 9.81, 5.85], [10.96, 6.87, 9.0], [10.23, 10.36, 11.03], [10.34, 2.94, 7.8], [0.2, 9.33, 7.25], [8.89, 5.39, 7.55], [2.51, 0.84, 2.08], [8.82, 4.3, 10.24], [6.07, 8.41, 11.43], [3.6, 5.68, 4.51], [1.47, 9.31, 10.87], [11.41, 4.46, 10.52], [10.06, 1.2, 1.46], [3.97, 6.69, 0.91], [2.02, 6.46, 10.45], [2.37, 0.91, 4.9], [6.0, 2.54, 10.33], [4.84, 8.41, 5.41], [8.18, 7.11, 9.73], [6.84, 0.78, 7.85], [9.63, 11.53, 8.47], [4.48, 2.16, 0.63], [2.0, 11.23, 8.6]]}}, "density": {"method": "The volume that VASP's r²SCAN+rVV10 gave after the learned potential's quench.", "known_error": "It was 4% from the measured density (root mean square) in 45 oxide glasses and dense films.", "g_per_cm3": 2.19}, "thermal_conductivity": {"method": "Calculated by the harmonic theory of Allen and Feldman, in r²SCAN+rVV10 without spin, by our plane-wave PAW DFT code. That relaxed the cell's atoms again at its volume, to 0.003 eV/Å, and found its force constants by perturbation theory, at 500 eV and Γ. They were interpolated to 4×4×4 wavevectors, with the long-ranged forces of the Born charges. A mode's diffusivity sums its couplings to the others by the heat flux, and we gave that sum's delta function a Gaussian's standard deviation of 1.6 meV, which is four spacings of the lower half of the modes. The modes have Bose–Einstein statistics, and the structure is frozen at every temperature. Anharmonicity, the long free paths of sound waves, any electrons' heat and a film's interfaces are left out.", "known_error": "It usually reads low, and it failed its check on films. For about 55 bulk oxide glasses at room temperature, it gave a median 0.8 of the measured value, and 0.65 to 1.1 for eight in ten. About a quarter of those were measured as diffusivities, which we multiplied by our own heat capacities. For 19 oxide and nitride films the median was 0.8 too, but that range was 0.5 to 1.6, and it predicted the changes between one laboratory's films no better than assuming none. In–Zn and In–Ga–Zn oxides read 0.45 to 0.75, and no oxide of Hf or Zr could be checked. Other temperatures are nearly unchecked, and the cold values can be much lower still, as Si₃N₄'s was at 100 K.", "at_300_k_w_per_m_k": 0.866, "along_x_y_and_z_at_300_k_w_per_m_k": [0.922, 0.898, 0.778], "by_temperature_w_per_m_k": {"100 K": 0.399, "150 K": 0.575, "200 K": 0.702, "250 K": 0.795, "300 K": 0.866, "400 K": 0.963, "500 K": 1.02, "600 K": 1.06}}, "dielectric_response": {"method": "Perturbation theory in r²SCAN+rVV10 by our DFT code, on a shifted 2×2×2 mesh, with the ions' part from the harmonic modes at Γ. One soft mode can dominate that part in a cell.", "known_error": "These weren't themselves checked against measurements. In 356 oxide cells both constants were a median 2% above those of a method in VASP, whose static constant erred by about 25% against measured oxides. That one was 1.6 to 1.8 times too high for five of nine films with much La or Zr, and only 0.4 to 0.6 of the four highest measured constants, those of Nb₂O₅, SrTa₂O₆, LaLuO₃ and a bismuth borate.", "electronic_dielectric_constant": 2.36, "static_dielectric_constant": 4.19, "mean_born_charges_e": {"B": 2.28, "N": -1.96, "O": -1.66, "Si": 3.12}}, "run_times": ["r²SCAN+rVV10 relaxation, perturbation theory with a field and Allen–Feldman sums in our DFT code (105 atoms): 534 s on 16 vCPUs (AMD EPYC)."]}